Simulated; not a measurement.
{"formula": "MgZnSe2", "space_group": "P-4m2", "property": "a dopant's or impurity's charge states, levels and formation energy", "of": {"defect": "P on Se's site"}, "series": ["Guests on Se's site in MgZnSe2 (P-4m2)", "P on Se's site in different crystals"], "results": {"r²SCAN+rVV10": {"method": {"name": "r²SCAN+rVV10 supercell at one k-point, searched from several starting structures in PBEsol, corrected for its size, and set against HSE06's band edges, with the energies of the states that are stable or nearly so from a larger supercell of 96 atoms", "program": "VASP 6.6.1 for the supercells and the alignment of the band edges, and our DFT code for the host's permittivities, gap in HSE06 and competing phases, with our own scripts for the search, the relaxations and the size correction", "known_error": "As it's run here, 23 levels of single acceptors were 0.20 eV from measured ones on average, or 48% of their mean depth, and mostly too deep. It gave no value for 1 more, which may be the harder ones. The tests of the method as it's run here weren't blind: the calculation, and our rules for which values count, were refined after results on those cases had been seen, though nothing was fitted to them. With earlier builds and no larger supercell, a blind test missed our pass mark on 15 acceptors, whose depths were 0.20 eV from measured ones on average (75% of the mean depth), and mostly too large. Formation energies were checked only for 8 interstitial 3d metals in Si, and were 0.43 eV (16%) from measured ones on average, and mostly too low.", "formation_energies": "They are VASP's, all shifted by under 0.01 eV, which is our DFT code's difference from it on single points at a charge of −1, each with its own elements. That is because VASP's PAW files here are lighter."}, "values": {"host_band_gap_in_HSE06_eV": 2.94, "stable_charges": [2, 0, -1], "further_charges_may_be_stable": true, "transition_levels": [{"charges": "+2/0", "above_valence_band_eV": 0.17, "below_conduction_band_eV": 2.77}, {"charges": "0/-1", "above_valence_band_eV": 1.06, "below_conduction_band_eV": 1.88}], "formation_energy_with_fermi_level_at_valence_band_top_eV": {"+3": 1.25, "+2": 1.17, "+1": 1.36, "0": 1.52, "-1": 2.58}, "formation_energy_with_fermi_level_in_mid_gap_eV": 1.11, "growth_for_these_energies": {"favours_the_defect": "most", "chemical_potentials_from_elements_at_0_K_eV": {"P": -0.38, "Se": -1.48}, "in_equilibrium_with": ["the phases into which the crystal would decompose, in its place", "solid Zn₃P₂ from the Materials Project", "solid ZnP₂ from the Materials Project", "solid ZnSe from the Materials Project"]}, "unpaired_electrons": {"+2": 1, "0": 1, "-1": 0}}, "bader_charges": {"method": "Bader's partition of r²SCAN+rVV10's density in our DFT code, on VASP's structures and spins, in units of e. They are usually much smaller than formal charges.", "by_the_cell's_charge": {"+2": {"guest": -0.58, "atom_that_it_replaces": -1.25, "nearest_neighbours": [{"element": "Mg", "count": 2, "mean_charge": 1.64, "in_the_perfect_crystal": 1.65}, {"element": "Zn", "count": 1, "mean_charge": 0.82, "in_the_perfect_crystal": 0.85}, {"element": "Se", "count": 1, "mean_charge": -0.84, "in_the_perfect_crystal": -1.25}]}, "0": {"guest": -1.17, "atom_that_it_replaces": -1.25, "nearest_neighbours": [{"element": "Mg", "count": 2, "mean_charge": 1.63, "in_the_perfect_crystal": 1.65}, {"element": "Zn", "count": 2, "mean_charge": 0.79, "in_the_perfect_crystal": 0.85}]}, "−1": {"guest": -1.55, "atom_that_it_replaces": -1.25, "nearest_neighbours": [{"element": "Mg", "count": 2, "mean_charge": 1.63, "in_the_perfect_crystal": 1.65}, {"element": "Zn", "count": 2, "mean_charge": 0.76, "in_the_perfect_crystal": 0.85}]}}}, "second_code": {"method": "Our DFT code repeated the stable states in r²SCAN+rVV10 as single points on VASP's structures and spins, with its own PAW files and its own energies of the elements. It then searched each for a lower electronic state, with the spin free and the atoms held. The structures, the band edges, any change in a larger supercell and any hydrogen-like estimate are taken from the first calculation, so those aren't checked.", "levels_above_valence_band": {"(+2/0)": {"VASP_eV": 0.17, "dft_eV": 0.19, "difference_as_percent_of_the_gap": 0.5}, "(0/−1)": {"VASP_eV": 1.06, "dft_eV": 1.06, "difference_as_percent_of_the_gap": -0.1}}, "formation_energy_from_the_elements_in_mid_gap": {"VASP_eV": 2.21, "dft_eV": 2.21, "difference_as_percent": 0.0}, "search_by_charge": {"+2": "It found no state more than 0.05 eV lower.", "0": "It found no state more than 0.05 eV lower.", "−1": "It found no state more than 0.05 eV lower."}}, "g0w0": {"method": "Our DFT code ran G₀W₀ from r²SCAN, without spin–orbit coupling, on the host's own cell, with a k-mesh of 4×4×3, and on the defect's closed shells, with the supercell's 48 sites and one k-point. A closed shell's quasiparticle gives the level with the atoms held, and our own code corrects that for the cell's size, taking its charge as a point. VASP's energy of the relaxation that follows is added where an electron leaves, and subtracted where one arrives. A level that takes several electrons at once is the mean of its steps. These levels weren't converged in the cell's size or checked against measurements, and a d or f level can depend strongly on the functional from which G₀W₀ starts.", "host's_gap_eV": 3.52, "levels": {"(+2/0)": {"r²SCAN+rVV10's_level_as_percent_of_HSE06's_gap": 6, "G₀W₀'s_level_above_its_valence_band_eV": 0.34, "as_percent_of_its_gap": 10, "steps": [{"from_charge": 1, "to_charge": 2, "G₀W₀'s_level_with_the_atoms_held_eV": -0.45, "r²SCAN+rVV10's_relaxation_energy_eV": 0.38, "doubt": "Relaxed from its copy nearest the initial structure, the final state lies 0.14 eV lower in this supercell, so the relaxation energy is unsure by at least that difference.", "change_in_a_larger_supercell_eV": 0.15}, {"from_charge": 1, "to_charge": 0, "G₀W₀'s_level_with_the_atoms_held_eV": 3.05, "r²SCAN+rVV10's_relaxation_energy_eV": 2.37, "change_in_a_larger_supercell_eV": -0.08}]}, "(0/−1)": {"r²SCAN+rVV10's_level_as_percent_of_HSE06's_gap": 36, "G₀W₀'s_level_above_its_valence_band_eV": 1.32, "as_percent_of_its_gap": 37, "steps": [{"from_charge": -1, "to_charge": 0, "G₀W₀'s_level_with_the_atoms_held_eV": 0.97, "r²SCAN+rVV10's_relaxation_energy_eV": 0.38, "change_in_a_larger_supercell_eV": -0.03}]}}}}, "HSE06": {"method": {"name": "HSE06 supercell at one k-point, with the atoms relaxed from where r²SCAN+rVV10 left them after a search in PBEsol, and corrected for its size, with r²SCAN+rVV10's changes of energy in a larger supercell of 96 atoms", "program": "Our DFT code, after the semilocal runs in VASP 6.6.1, with our own scripts for the search, the relaxations and the size correction", "known_error": "As it's run here, 22 levels of single acceptors were 0.12 eV from measured ones on average, or 29% of their mean depth. It gave no value for 2 more, which may be the harder ones. The tests of the method as it's run here weren't blind: the calculation, and our rules for which values count, were refined after results on those cases had been seen, though nothing was fitted to them."}, "values": {"host_band_gap_eV": 2.94, "stable_charges": [3, 2, 1, 0, -1], "further_charges_may_be_stable": true, "transition_levels": [{"charges": "+3/+2", "above_valence_band_eV": 0.13, "below_conduction_band_eV": 2.81}, {"charges": "+2/+1", "above_valence_band_eV": 0.21, "below_conduction_band_eV": 2.73}, {"charges": "+1/0", "above_valence_band_eV": 0.39, "below_conduction_band_eV": 2.55}, {"charges": "0/-1", "above_valence_band_eV": 1.01, "below_conduction_band_eV": 1.93}], "capture_of_a_carrier": {"charge_before": 0, "captures": "electron", "zero_phonon_line_eV": 1.93, "relaxation_energy_eV": 0.52, "mean_phonon_energy_meV": 33, "huang_rhys_factor": 15.7, "classical_barrier_to_nonradiative_capture_eV": 0.95, "emission_peak_if_radiative_eV": 1.41, "emission_width_at_300_K_eV": 0.41}}}, "DD-RSH-CAM": {"method": {"name": "DD-RSH-CAM supercell at one k-point, with the atoms relaxed from where r²SCAN+rVV10 left them after a search in PBEsol, and corrected for its size, with r²SCAN+rVV10's changes of energy in a larger supercell of 96 atoms", "program": "Our DFT code, after the semilocal runs in VASP 6.6.1, with our own scripts for the search, the relaxations and the size correction", "known_error": "As it's run here, 20 levels of single acceptors were 0.53 eV from measured ones on average, or 122% of their mean depth, and mostly too deep. We count that as a miss. It gave no value for 4 more, which may be the harder ones. The tests of the method as it's run here weren't blind: the calculation, and our rules for which values count, were refined after results on those cases had been seen, though nothing was fitted to them."}, "values": {"host_band_gap_eV": 3.75, "stable_charges": [3, 2, 1, 0, -1], "further_charges_may_be_stable": true, "transition_levels": [{"charges": "+3/+2", "above_valence_band_eV": 0.51, "below_conduction_band_eV": 3.24}, {"charges": "+2/+1", "above_valence_band_eV": 0.57, "below_conduction_band_eV": 3.18}, {"charges": "+1/0", "above_valence_band_eV": 0.8, "below_conduction_band_eV": 2.95}, {"charges": "0/-1", "above_valence_band_eV": 1.43, "below_conduction_band_eV": 2.32}], "capture_of_a_carrier": {"charge_before": 0, "captures": "electron", "zero_phonon_line_eV": 2.32, "relaxation_energy_eV": 0.58, "mean_phonon_energy_meV": 33, "huang_rhys_factor": 17.3, "classical_barrier_to_nonradiative_capture_eV": 1.32, "emission_peak_if_radiative_eV": 1.74, "emission_width_at_300_K_eV": 0.43}}}}, "formation_energy_from_the_elements_in_mid_gap": {"about": "The guest comes from its element at 0 K, and any atom that it replaces returns to its own, so no compound limits their chemical potentials. The Fermi level is in the middle of HSE06's gap, and each method has its own lowest charge there. The elements have r²SCAN's structures and magnetic orders in each method, but for weak moments and moves worth under 0.05 eV, and any change that r²SCAN found in a larger supercell is added in each. Unless it's noted otherwise, the r²SCAN and rev-vdW-DF2 values are VASP's, shifted by our DFT code's difference from it on single points in r²SCAN. The HSE06 value comes from the same code and supercells as its levels, with no dispersion forces. The rev-vdW-DF2 value comes from single points in VASP on r²SCAN's structures and spins, at each charge within 0.5 eV of the lowest in r²SCAN. HSE06's and rev-vdW-DF2's formation energies haven't been checked against measurements.", "r²SCAN+rVV10": {"program": "VASP, shifted towards our DFT code", "charge": -1, "energy_eV": 2.21}, "HSE06": {"program": "our DFT code", "charge": -1, "energy_eV": 2.27, "by_charge_with_fermi_level_at_valence_band_top_eV": {"+3": 1.99, "+2": 2.12, "+1": 2.33, "0": 2.73, "−1": 3.74}}, "rev-vdW-DF2": {"program": "VASP, shifted towards our DFT code", "charge": -1, "energy_eV": 2.0}, "agreement": {"on_the_sign": "they agree", "spread_eV": 0.27, "spread_as_percent_of_the_mean_size": 12}}, "explaining_quantities": {"about": "These are for the first supercell, and the charges that came out stable, except those whose energy is only an estimate. Each functional relaxes from the last one's structure, and stops once it's predicted to gain under 8 meV more (16 in r²SCAN, after its first step), so distances may be a few hundredths of an Å off its own minimum, or still the last one's. One k-point can split bonds that should be equal, by as much as 6% for a soft centre in a narrow gap, and so a splitting of that size doesn't show a real distortion. A guest's move off its site may be false too. Orbitals are Kohn–Sham ones at the supercell's one k-point, which misses the band edges, and count from that functional's own valence-band top with no correction for the cell's charge, so they aren't transition levels. The nearest atoms needn't all be bonded.", "host_band_edges_on_r²SCAN+rVV10's_structure_with_the_mean_potentials_aligned": {"r²SCAN+rVV10": {"valence_band_top_eV": 0.0, "conduction_band_bottom_eV": 2.42}, "HSE06": {"valence_band_top_eV": -0.35, "conduction_band_bottom_eV": 2.6}}, "host_static_permittivity_in_r²SCAN_principal_values": [7.8, 8.1, 8.1], "r²SCAN+rVV10": {"moments_and_shares": "within VASP's atomic spheres", "nearest_atoms_of_the_replaced_atom_Å": {"Zn": [2.46, 2.47], "Mg": [2.55, 2.55]}, "by_charge": {"+2": {"nearest_atoms_Å": {"Se": [2.3], "Zn": [2.37], "Mg": [2.57, 2.67]}, "guest_off_its_site_Å": 1.19, "largest_move_of_a_host_atom_Å": 0.97, "the_cell's_moment_μB": 1, "moment_on_the_guest_μB": 0.29, "highest_filled_orbital": {"eV": -0.06, "percent_on_the_guest": 22}, "lowest_empty_orbital": {"eV": 0.69, "percent_on_the_guest": 49}}, "0": {"no_atom_moved_in_this_functional": true, "nearest_atoms_Å": {"Zn": [2.31, 2.31], "Mg": [2.56, 2.57]}, "guest_off_its_site_Å": 0.11, "largest_move_of_a_host_atom_Å": 0.13, "the_cell's_moment_μB": 1, "moment_on_the_guest_μB": 0.29, "highest_filled_orbital": {"eV": -0.11, "percent_on_the_guest": 12}, "lowest_empty_orbital": {"eV": 0.66, "percent_on_the_guest": 47}}, "-1": {"no_atom_moved_in_this_functional": true, "nearest_atoms_Å": {"Zn": [2.29, 2.29], "Mg": [2.42, 2.43]}, "guest_off_its_site_Å": 0.05, "largest_move_of_a_host_atom_Å": 0.21, "the_cell's_moment_μB": 0, "highest_filled_orbital": {"eV": 0.52, "percent_on_the_guest": 42}, "lowest_empty_orbital": {"eV": 3.48, "percent_on_the_guest": 2}}}}, "HSE06": {"moments_and_shares": "Hirshfeld's and Voronoi's, in our DFT code", "nearest_atoms_of_the_replaced_atom_Å": {"Zn": [2.47, 2.47], "Mg": [2.54, 2.54]}, "by_charge": {"+3": {"nearest_atoms_Å": {"Se": [2.3, 2.32], "Zn": [2.34], "Mg": [2.65]}, "guest_off_its_site_Å": 1.92, "largest_move_of_a_host_atom_Å": 0.97, "the_cell's_moment_μB": 0, "highest_filled_orbital": {"eV": 0.04, "percent_on_the_guest": 30}, "lowest_empty_orbital": {"eV": 2.95, "percent_on_the_guest": 24}}, "+2": {"nearest_atoms_Å": {"Se": [2.27], "Zn": [2.39], "Mg": [2.57, 2.7]}, "guest_off_its_site_Å": 1.2, "largest_move_of_a_host_atom_Å": 0.99, "the_cell's_moment_μB": 1, "moment_on_the_guest_μB": 0.57, "highest_filled_orbital": {"eV": -0.05, "percent_on_the_guest": 26}, "lowest_empty_orbital": {"eV": 1.31, "percent_on_the_guest": 52}}, "+1": {"nearest_atoms_Å": {"Zn": [2.37, 2.39], "Se": [2.39], "Mg": [2.56]}, "guest_off_its_site_Å": 0.69, "largest_move_of_a_host_atom_Å": 1.07, "the_cell's_moment_μB": 0, "highest_filled_orbital": {"eV": -0.08, "percent_on_the_guest": 23}, "lowest_empty_orbital": {"eV": 2.96, "percent_on_the_guest": 27}}, "0": {"nearest_atoms_Å": {"Zn": [2.34, 2.34], "Mg": [2.59, 2.6]}, "guest_off_its_site_Å": 0.13, "largest_move_of_a_host_atom_Å": 0.14, "the_cell's_moment_μB": 1, "moment_on_the_guest_μB": 0.6, "highest_filled_orbital": {"eV": -0.09, "percent_on_the_guest": 19}, "lowest_empty_orbital": {"eV": 1.31, "percent_on_the_guest": 53}}, "-1": {"no_atom_moved_in_this_functional": true, "nearest_atoms_Å": {"Zn": [2.29, 2.29], "Mg": [2.42, 2.43]}, "guest_off_its_site_Å": 0.05, "largest_move_of_a_host_atom_Å": 0.21, "the_cell's_moment_μB": 0, "highest_filled_orbital": {"eV": 0.5, "percent_on_the_guest": 44}, "lowest_empty_orbital": {"eV": 4.07, "percent_on_the_guest": 1}}}}, "DD-RSH-CAM": {"moments_and_shares": "Hirshfeld's and Voronoi's, in our DFT code", "nearest_atoms_of_the_replaced_atom_Å": {"Zn": [2.48, 2.48], "Mg": [2.54, 2.54]}, "by_charge": {"+3": {"nearest_atoms_Å": {"Se": [2.29, 2.3], "Zn": [2.36], "Mg": [2.65]}, "guest_off_its_site_Å": 1.91, "largest_move_of_a_host_atom_Å": 0.96, "the_cell's_moment_μB": 0, "highest_filled_orbital": {"eV": 0.12, "percent_on_the_guest": 32}, "lowest_empty_orbital": {"eV": 3.64, "percent_on_the_guest": 23}}, "+2": {"nearest_atoms_Å": {"Se": [2.26], "Zn": [2.43], "Mg": [2.57, 2.7]}, "guest_off_its_site_Å": 1.2, "largest_move_of_a_host_atom_Å": 0.98, "the_cell's_moment_μB": 1, "moment_on_the_guest_μB": 0.59, "highest_filled_orbital": {"eV": 0.01, "percent_on_the_guest": 30}, "lowest_empty_orbital": {"eV": 2.03, "percent_on_the_guest": 53}}, "+1": {"nearest_atoms_Å": {"Se": [2.37], "Zn": [2.39, 2.41], "Mg": [2.56]}, "guest_off_its_site_Å": 0.69, "largest_move_of_a_host_atom_Å": 1.09, "the_cell's_moment_μB": 0, "highest_filled_orbital": {"eV": -0.01, "percent_on_the_guest": 29}, "lowest_empty_orbital": {"eV": 3.7, "percent_on_the_guest": 27}}, "0": {"nearest_atoms_Å": {"Zn": [2.36, 2.36], "Mg": [2.6, 2.6]}, "guest_off_its_site_Å": 0.14, "largest_move_of_a_host_atom_Å": 0.14, "the_cell's_moment_μB": 1, "moment_on_the_guest_μB": 0.64, "highest_filled_orbital": {"eV": -0.05, "percent_on_the_guest": 25}, "lowest_empty_orbital": {"eV": 2.06, "percent_on_the_guest": 55}}, "-1": {"no_atom_moved_in_this_functional": true, "nearest_atoms_Å": {"Zn": [2.3, 2.3], "Mg": [2.41, 2.42]}, "guest_off_its_site_Å": 0.05, "largest_move_of_a_host_atom_Å": 0.21, "the_cell's_moment_μB": 0, "highest_filled_orbital": {"eV": 0.58, "percent_on_the_guest": 46}, "lowest_empty_orbital": {"eV": 4.88, "percent_on_the_guest": 1}}}}}, "structure": {"host": {"relaxed_in": "r²SCAN+rVV10", "relaxed_by": "our DFT code", "cell": {"a": 4.081, "c": 5.816}, "sites": [["Mg", "1a", 0, 0, 0], ["Zn", "1c", 0.5, 0.5, 0.5], ["Se", "2g", 0, 0.5, 0.2628]], "starting_structure": "an ordered model of a disordered alloy, made by putting other elements into a structure from the Materials Project or the Crystallography Open Database and relaxing it with the learned potential PET-OMat"}, "defect_in_r²SCAN+rVV10": {"supercell_vectors_Å": [[-4.081, -8.161, -5.816], [4.081, -8.161, 5.816], [-8.161, 4.081, 5.816]], "the_16_nearest_atoms_from_the_guest_by_charge_Å": {"+2": [["Se", -0.99, 1.17, -1.72], ["Zn", -1.33, 0.02, 1.97], ["Mg", 0.92, -2.19, -1.0], ["Mg", 1.22, 2.19, -0.93], ["Se", -3.43, -0.21, 0.75], ["Se", -1.18, -2.41, -2.37], ["Mg", -3.29, 1.87, -0.66], ["Zn", -1.03, -0.42, -3.75], ["Mg", -3.19, -2.2, -0.81], ["Se", -1.1, 1.94, 3.42], ["Se", -1.11, -2.02, 3.39], ["Se", 0.89, 3.96, 0.74], ["Se", 0.94, -4.09, 0.73], ["Zn", 3.56, -0.14, 2.44], ["Se", 3.12, 1.89, -2.43], ["Se", 3.01, -2.17, -2.36]], "0": [["Zn", -1.95, 0.01, 1.24], ["Zn", 1.95, 0.01, 1.24], ["Mg", -0.01, -1.92, -1.69], ["Mg", 0.0, 1.93, -1.69], ["Se", -2.05, -2.03, 2.67], ["Se", 2.06, -2.03, 2.68], ["Se", -2.06, 2.04, 2.68], ["Se", 2.05, 2.05, 2.68], ["Se", 0.0, -3.98, -0.11], ["Se", 0.0, 3.99, -0.11], ["Se", -4.07, 0.0, -0.08], ["Se", 4.07, 0.01, -0.07], ["Se", 2.05, -2.03, -3.16], ["Se", 2.06, 2.04, -3.16], ["Se", -2.07, -2.04, -3.18], ["Se", -2.06, 2.05, -3.17]], "-1": [["Zn", -1.87, 0.0, 1.31], ["Zn", 1.87, 0.0, 1.31], ["Mg", 0.0, -1.96, -1.42], ["Mg", 0.0, 1.97, -1.42], ["Se", 2.05, 2.02, 2.81], ["Se", 2.05, -2.02, 2.81], ["Se", -2.05, 2.03, 2.81], ["Se", -2.05, -2.03, 2.82], ["Se", -4.06, -0.01, 0.07], ["Se", 4.07, 0.0, 0.07], ["Se", 0.0, 4.09, 0.04], ["Se", 0.0, -4.09, 0.04], ["Se", 2.03, -2.06, -3.0], ["Se", -2.03, 2.05, -3.0], ["Se", -2.03, -2.05, -3.0], ["Se", 2.04, 2.05, -3.01]]}}}, "notes": {"on all the methods": ["Charges from +3 to −1 were calculated, in a supercell of 48 atoms whose images lie 10.8 Å apart. There, at one mean-value k-point, away from Γ, VASP relaxed 94 defect structures with PBEsol, and then, with r²SCAN+rVV10, the best at each charge that the defect held. A relaxation stops, often at its first step in the second functional, once it is predicted to gain under 4 meV more in the first or 8 meV in the second (16 after its first step), and that gain is counted. One that runs out of steps may have up to 50 meV left. The size correction (after Kumagai and Oba) uses a static permittivity of 7.8 to 8.1 by axis. Of the structures in PBEsol, 44 began from random distortions, at charges of +3, +2, +1, 0 and −1, and seven of these came to no usable end. Where PBEsol left other forms near the best there, the lowest few were relaxed in r²SCAN+rVV10 too. Last, eight in PBEsol began from the best structure of a nearby charge. That stage found no clearly lower state that is counted. Since the first supercell's size can decide between close structures, two more of them, at a charge of +1, were relaxed in r²SCAN+rVV10 in a larger one too. No clearly lower state came of that.", "Only the nearest neighbours are listed, so longer bonds may be left out.", "Every value leaves out spin–orbit coupling, which in r²SCAN+rVV10 narrows the host's gap by 0.12 eV (5%).", "The host was relaxed with its symmetry kept. On a coarser k-mesh that both codes took, VASP's gap with the supercell's PAW files differs from our DFT code's in HSE06 by −0.015 eV (−0.5%), and in DD-RSH-CAM by −0.023 eV (−0.6%).", "DD-RSH-CAM's share of exact exchange comes from the electronic permittivity in r²SCAN, and wasn't made self-consistent. Fitted to the screening in the random-phase approximation on r²SCAN's bands, its inverse range is 1.19 Å⁻¹.", "The search can still miss a lower structure. In 91 settled defects of a random sample, twelve further random starting structures at each charge that they held lowered the least energy at some Fermi level by over 0.1 eV in 11, in r²SCAN's first supercell. The median of those falls was 0.4 eV (17% of the gap), and the largest 1.9 eV. Counting unstable charges too, 27 of 424 states fell by over 0.1 eV. This record's values include no such further random structures.", "To scale any error here, 0.1 eV is 3.4% of this crystal's gap in HSE06. The tests and other runs of ours that the methods' notes cite mostly used earlier builds of the programs."], "on r²SCAN+rVV10": ["Aligned by the mean electrostatic potential, HSE06's valence-band top lies 0.35 eV below r²SCAN+rVV10's, and its conduction-band bottom 0.18 eV above r²SCAN+rVV10's, whose gap is 2.42 eV with the supercell's settings. Unless it is said below, a deep level stays put while those edges move, so its depth changes by that edge's shift.", "With r²SCAN+rVV10, VASP also relaxed the states that are stable or nearly so in a larger supercell, of 96 atoms whose images lie 14.2 Å apart, and corrected them likewise. That changed their energies by 0.00 eV at +3, −0.06 eV at +2, +0.10 eV at +1, +0.02 eV at 0 and −0.02 eV at −1. The results include those changes, while the structures and the relaxation that follows a capture are the first cell's. Any other charge takes the change of the nearest one that was repeated. Counting from the valence-band top, the first cell alone gave (+2/+1) at 0.04 eV; (+1/0) at 0.23 eV; (0/−1) at 1.09 eV.", "The level (+2/0) takes more than one electron at once, but there the charge +1 lies 0.02 eV higher, so near that a negative U isn't shown.", "At a charge of −1, it has 2 Zn at 2.29 Å and 2 Mg at 2.43 Å, where Se had 2 Zn at 2.46 Å and 2 Mg at 2.55 Å. At a charge of 0, with one unpaired electron and 56% of the atoms' spin on one P, it has 2 Zn at 2.31 Å and 2 Mg at 2.57 Å, where Se had 2 Zn at 2.46 Å and 2 Mg at 2.55 Å. At a charge of +2, with one unpaired electron and 58% of the atoms' spin on one P, it has 1 Se at 2.30 Å, 1 Zn at 2.37 Å and 2 Mg at 2.57 to 2.67 Å, where Se had 2 Zn at 2.46 Å and 2 Mg at 2.55 Å (of which 1 Zn is now 4.32 Å away), and lies 1.2 Å off the site, and one Se atom has moved 1.0 Å towards the defect's site.", "At a charge of +1 it or the atoms near it can rearrange, but the best such structure that was found misses being stable by 0.02 eV where it comes nearest: it has 2 Zn at 2.37 Å, 1 Se at 2.42 Å and 1 Mg at 2.57 Å, where Se had 2 Zn at 2.46 Å and 2 Mg at 2.55 Å (of which 1 Mg is now 3.08 Å away), and lies 0.7 Å off the site, and one Se atom has moved 1.0 Å towards the defect's site.", "These energies put the crystal 29 meV per atom above its competing phases of other formulas, which is within the functional's error, so it is taken as level with them, which narrows the chemical potentials' range or fixes them.", "Of that relaxation, 0.12 eV is the correction for the cell's size, mostly for the ions' polarisation beyond it. The motion and its forces are only those within the cell. By the forces that set off that motion, the phonons' mean energy is 33 meV, and so the Huang–Rhys factor is 12. That makes the band 0.27 eV wide at half its height in the cold, and 0.36 eV at 300 K. The two states' parabolas cross 1.4 eV up, which is the classical barrier to capture without light. Any error in HSE06's gap passes into these energies. Stiff modes rule the phonons' mean energy, so the Huang–Rhys factor is a lower bound. In our tests of an earlier version of this method in GaN, emission peaks were 0.15 to 0.9 eV too low, or 4 to 26% of its gap.", "That near the valence-band top, and at so high a charge, (+2/0) may not lie in the gap at all, given the error of the correction for the cell's size.", "With the Fermi level less than 0.36 eV below the conduction-band bottom its energy is below zero, so it would form until it had pushed the Fermi level back.", "At a charge of +3, where it isn't stable, the last carriers may be the band's own, which only so small a cell holds near the defect. The size correction reaches 1.7 eV in the first supercell, so the energy at a charge of +3 is less sure. The level (+2/0) lies inside r²SCAN's own valence band, and would leave the gap if it moved with that edge to HSE06's. HSE06 often makes so wide a gap too narrow, by a few tenths of an eV or, in the widest, by over 2 eV, so levels may lie further from one edge or both than is given, and one just inside the true gap may be missed. The edges' error also passes into the formation energies of charged states, and of those with a shallow or localised carrier.", "The search was cut short on the side of more positive charges, so one that isn't counted may be stable near the valence band.", "The chemical potentials rest on energies at 0 K in r²SCAN+rVV10, by our DFT code, of the elements, the host and any competing phases, each relaxed within its symmetry and searched for lower magnetic states in small cells. Those phases were picked from lists of known and predicted crystals by earlier calculations and learned potentials' estimates, so one may have been missed. Unmeasured cells that seem to be only the host with a little of the guest weren't counted."], "on HSE06": ["Our DFT code then relaxed the perfect cell and five of the defect's structures in HSE06, on the same lattice but without dispersion forces. The perfect cell's atoms moved by up to 0.01 Å, which gained 0.00 eV, and the defect's structures were given the same moves beforehand. The valence-band top and the gap of 2.94 eV are HSE06's by our DFT code for the crystal's own cell, whose atoms were relaxed likewise, but on a k-mesh and with its symmetry kept. That hardly changed the gap.", "At each structure's end our DFT code searched for a lower electronic state, with the net spin free. The atoms were held in that search, so it can miss a state that is lower only once they have moved. For the states that count it found none more than 0.03 eV lower.", "With r²SCAN+rVV10, VASP also relaxed the states that are stable or nearly so in a larger supercell, of 96 atoms whose images lie 14.2 Å apart, and corrected them likewise. That changed their energies by 0.00 eV at +3, −0.06 eV at +2, +0.10 eV at +1, +0.02 eV at 0 and −0.02 eV at −1. HSE06 wasn't run in that cell, and its energies at those charges are given the same changes. Any other charge takes the change of the nearest one that was repeated.", "As the Fermi level rises through the gap, the defect's charge goes from +3 to +2, then +1, then 0, then −1. (+3/+2) lies 0.13 eV above the valence-band top and 2.81 eV below the conduction-band bottom. (+2/+1) lies 0.21 eV above the valence-band top and 2.73 eV below the conduction-band bottom. (+1/0) lies 0.39 eV above the valence-band top and 2.55 eV below the conduction-band bottom. (0/−1) lies 1.01 eV above the valence-band top and 1.93 eV below the conduction-band bottom.", "Counting from the valence-band top, the study from r²SCAN+rVV10's energies, in the same gap, has (+2/0) at 0.17 eV; (0/−1) at 1.06 eV.", "At a charge of −1, it has 2 Zn at 2.29 Å and 2 Mg at 2.42 Å, where Se had 2 Zn at 2.47 Å and 2 Mg at 2.55 Å. At a charge of 0, with one unpaired electron and 60% of the atoms' spin on one P, it has 2 Zn at 2.34 Å and 2 Mg at 2.60 Å, where Se had 2 Zn at 2.47 Å and 2 Mg at 2.55 Å. At a charge of +1, it has 2 Zn at 2.38 Å, 1 Se at 2.39 Å and 1 Mg at 2.56 Å, where Se had 2 Zn at 2.47 Å and 2 Mg at 2.55 Å (of which 1 Mg is now 3.08 Å away), and lies 0.7 Å off the site, and one Se atom has moved 1.1 Å towards the defect's site. At a charge of +2, with one unpaired electron and 57% of the atoms' spin on one P, it has 1 Se at 2.27 Å, 1 Zn at 2.39 Å and 2 Mg at 2.57 to 2.70 Å, where Se had 2 Zn at 2.47 Å and 2 Mg at 2.55 Å (of which 1 Zn is now 4.34 Å away), and lies 1.2 Å off the site, and one Se atom has moved 1.0 Å towards the defect's site. At a charge of +3, it has 2 Se at 2.31 Å, 1 Zn at 2.34 Å and 1 Mg at 2.65 Å, where Se had 2 Zn at 2.47 Å and 2 Mg at 2.55 Å (of which 1 Mg is now 3.46 Å away and 1 Zn is now 5.04 Å away), and lies 1.9 Å off the site, and one Se atom has moved 1.0 Å towards the defect's site.", "The defect's own relaxation in HSE06 gained 0.01 eV at +3, 0.01 eV at +2, 0.01 eV at +1, 0.02 eV at 0 and 0.00 eV at −1.", "At a charge of 0 the defect can capture an electron from the conduction-band bottom, which frees 1.93 eV. The atoms then move, by 3.0 amu^½ Å in mass-weighted distance, and give 0.52 eV to phonons, so the emission peaks at 1.41 eV. Of that relaxation, 0.13 eV is the correction for the cell's size, mostly for the ions' polarisation beyond it. The motion and its forces are only those within the cell. By the forces that set off that motion, the phonons' mean energy is 33 meV, and so the Huang–Rhys factor is 16. That makes the band 0.31 eV wide at half its height in the cold, and 0.41 eV at 300 K. The two states' parabolas cross 0.95 eV up, which is the classical barrier to capture without light. Any error in HSE06's gap passes into these energies. Stiff modes rule the phonons' mean energy, so the Huang–Rhys factor is a lower bound. This hybrid's light, as it's calculated here, wasn't checked against measurement.", "That near the valence-band top, and at so high a charge, (+3/+2) and (+2/+1) may not lie in the gap at all, given the error of the correction for the cell's size. The search stops at a charge of +3, though the defect may have more electrons to lose. So a level may be missing where the Fermi level is low. Runs beyond it were made, but some didn't settle or moved atoms too far out for this cell.", "The charges +2 and +1 are stable by 0.09 eV at most, which is within this method's error, so they may not all be stable. HSE06 often makes so wide a gap too narrow, by a few tenths of an eV or, in the widest, by over 2 eV, so levels may lie further from one edge or both than is given, and one just inside the true gap may be missed."], "on DD-RSH-CAM": ["Our DFT code then relaxed the perfect cell and five of the defect's structures in DD-RSH-CAM, on the same lattice but without dispersion forces. The perfect cell's atoms moved by up to 0.02 Å, which gained 0.04 eV, and the defect's structures were given the same moves beforehand. The valence-band top and the gap of 3.75 eV are DD-RSH-CAM's by our DFT code for the crystal's own cell, whose atoms were relaxed likewise, but on a k-mesh and with its symmetry kept. That widened the gap by 0.01 eV. DD-RSH-CAM's share of exact exchange falls from 100% at short range to 19% at long range, which is the inverse of the crystal's electronic permittivity, and is half way between at 0.4 Å.", "At each structure's end our DFT code searched for a lower electronic state, with the net spin free. The atoms were held in that search, so it can miss a state that is lower only once they have moved. For the states that count it found none more than 0.03 eV lower.", "With r²SCAN+rVV10, VASP also relaxed the states that are stable or nearly so in a larger supercell, of 96 atoms whose images lie 14.2 Å apart, and corrected them likewise. That changed their energies by 0.00 eV at +3, −0.06 eV at +2, +0.10 eV at +1, +0.02 eV at 0 and −0.02 eV at −1. DD-RSH-CAM wasn't run in that cell, and its energies at those charges are given the same changes. Any other charge takes the change of the nearest one that was repeated.", "Counting from the valence-band top, the study from r²SCAN+rVV10's energies, in HSE06's gap of 2.9 eV, has (+2/0) at 0.17 eV; (0/−1) at 1.06 eV.", "At a charge of −1, it has 2 Zn at 2.30 Å and 2 Mg at 2.42 Å, where Se had 2 Zn at 2.47 Å and 2 Mg at 2.54 Å. At a charge of 0, with one unpaired electron and 63% of the atoms' spin on one P, it has 2 Zn at 2.36 Å and 2 Mg at 2.60 Å, where Se had 2 Zn at 2.47 Å and 2 Mg at 2.54 Å. At a charge of +1, it has 1 Se at 2.37 Å, 2 Zn at 2.40 Å and 1 Mg at 2.56 Å, where Se had 2 Zn at 2.47 Å and 2 Mg at 2.54 Å (of which 1 Mg is now 3.07 Å away), and lies 0.7 Å off the site, and one Se atom has moved 1.1 Å towards the defect's site. At a charge of +2, with one unpaired electron and 60% of the atoms' spin on one P, it has 1 Se at 2.26 Å, 1 Zn at 2.43 Å and 2 Mg at 2.57 to 2.70 Å, where Se had 2 Zn at 2.47 Å and 2 Mg at 2.54 Å (of which 1 Zn is now 4.33 Å away), and lies 1.2 Å off the site, and one Se atom has moved 1.0 Å towards the defect's site. At a charge of +3, it has 2 Se at 2.30 Å, 1 Zn at 2.36 Å and 1 Mg at 2.65 Å, where Se had 2 Zn at 2.47 Å and 2 Mg at 2.54 Å (of which 1 Mg is now 3.45 Å away and 1 Zn is now 5.03 Å away), and lies 1.9 Å off the site, and one Se atom has moved 1.0 Å towards the defect's site.", "The defect's own relaxation in DD-RSH-CAM gained 0.02 eV at +3, 0.02 eV at +2, 0.01 eV at +1, 0.03 eV at 0 and 0.00 eV at −1.", "At a charge of 0 the defect can capture an electron from the conduction-band bottom, which frees 2.32 eV. The atoms then move, by 3.2 amu^½ Å in mass-weighted distance, and give 0.58 eV to phonons, so the emission peaks at 1.74 eV. Of that relaxation, 0.14 eV is the correction for the cell's size, mostly for the ions' polarisation beyond it. The motion and its forces are only those within the cell. By the forces that set off that motion, the phonons' mean energy is 33 meV, and so the Huang–Rhys factor is 17. That makes the band 0.33 eV wide at half its height in the cold, and 0.43 eV at 300 K. The two states' parabolas cross 1.3 eV up, which is the classical barrier to capture without light. Any error in DD-RSH-CAM's gap passes into these energies. Stiff modes rule the phonons' mean energy, so the Huang–Rhys factor is a lower bound. This hybrid's light, as it's calculated here, wasn't checked against measurement.", "The search stops at a charge of +3, though the defect may have more electrons to lose. So a level may be missing where the Fermi level is low. Runs beyond it were made, but some didn't settle or moved atoms too far out for this cell.", "The charges +2 and +1 are stable by 0.12 eV at most, which is within this method's error, so they may not all be stable."]}, "run_times": ["HSE06 single point, with a search for lower states, in our DFT code, 2 runs (48 atoms): 59 to 129 s each on 8 vCPUs (AMD EPYC).", "HSE06 relaxation, with a search for lower states, in our DFT code, 6 runs (48 atoms): 86 to 632 s each on 8 vCPUs (AMD EPYC, Intel Xeon).", "HSE06 band edges of the host in our DFT code (4 atoms): 5 s on 16 vCPUs (AMD EPYC).", "HSE06 relaxation of the host's own cell in our DFT code (4 atoms): 27 s on 8 vCPUs (Intel Xeon).", "HSE06 band edges of the host in our DFT code (4 atoms): 19 s on 8 vCPUs (Intel Xeon).", "DD-RSH-CAM single point, with a search for lower states, in our DFT code, 2 runs (48 atoms): 79 to 221 s each on 8 vCPUs (AMD EPYC).", "DD-RSH-CAM relaxation, with a search for lower states, in our DFT code, 6 runs (48 atoms): 166 to 596 s each on 8 vCPUs (AMD EPYC, Intel Xeon).", "DD-RSH-CAM band edges of the host in our DFT code (4 atoms): 6 s on 16 vCPUs (AMD EPYC).", "DD-RSH-CAM relaxation of the host's own cell in our DFT code (4 atoms): 16 s on 8 vCPUs (Intel Xeon).", "DD-RSH-CAM band edges of the host in our DFT code (4 atoms): 14 s on 8 vCPUs (Intel Xeon).", "HSE06 single point of a reference in our DFT code, 2 runs (3 to 4 atoms): 9 to 17 s each on 8 vCPUs (AMD EPYC).", "r²SCAN+rVV10 single point, with a search for lower states, in our DFT code, 4 runs (48 atoms): 41 to 58 s each on 8 vCPUs (AMD EPYC).", "r²SCAN+rVV10 single point of a reference in our DFT code, 2 runs (3 to 4 atoms): 3 to 10 s each on 8 vCPUs (AMD EPYC, Intel Xeon).", "G₀W₀ of the host in our DFT code (4 atoms): 22 s on 16 vCPUs (Intel Xeon).", "G₀W₀ of a doped supercell in our DFT code, 2 runs (48 atoms): 44 to 145 s each on 16 vCPUs (AMD EPYC)."]}